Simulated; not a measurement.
{"material": "Pt₃In on c-BN(001)", "family": "contacts to nitride semiconductors", "design": {"semiconductor": "c-BN", "face": "(001)", "contact": "Pt3In"}, "name": "Pt₃In on c-BN(001)", "semiconductor": "c-BN", "semiconductor_face": "(001)", "contact": "Pt3In", "contact_structure": "relaxed from COD 9009698", "contact_space_group": "Pm-3m", "spin": "none, so any magnetic order is left out", "terminating_element": null, "segregated_element": null, "method": "Periodic cells of alternating semiconductor and contact, each with two interfaces and its own orientation of the contact, which takes the strain. The learned potential PET-MAD chose each cell's endings and arrangement. Our DFT code then relaxed all but the semiconductor's middle in r²SCAN (PAW, 480 eV). A barrier joins r²SCAN's Fermi level to the bulk's HSE06 band edges through the electrostatic potential in that middle, with spin–orbit coupling in the valence edge. It and the interface energy are means of the cell's two interfaces. The interface energy is against the bulk semiconductor and the strained contact, whose strain energy is the learned potential's, at the chemical potentials given, which are in the middle of any range that is left free, and against the pure element for any added atoms. That with no reservoir has each cell at the potentials that favour it least, of those that the two crystals allow. A relaxation has settled once its forces are under 0.12 eV/Å and the next step promises under 0.03 eV, or once they are under 0.35 eV/Å and two steps have gained under 0.03 eV.", "check_against_measurements": {"summary": "This method failed its comparison with measurements on such contacts. Against published electron barriers of 13 contacts on GaN and AlN, it was 1.16 eV off (root mean square), though studies of n-type and p-type layers differ by more than that among themselves. Within one study, the difference between two contacts was 1.00 eV off, which is worse than the 0.42 eV of predicting none. AlGaN₂, BN, most compounds and interface energies are unchecked. That comparison came before the search was made to favour stoichiometric faces, and a rerun of most of its cases was still worse than predicting none. The calculated gaps of GaN and AlN are 3.15 and 5.61 eV, against a measured 3.43 (Liu et al., MRS Proceedings) and 6.02 (Physical Review B 82, 075208, 2010). So these values are this method's, and aren't known to be a real contact's.", "properties": {}}, "notes": ["with one cell, the barrier is that of the arrangement found, and another search could give a different one", "every interface is clean and at 0 K; the search lets the outer 3 to 4 Å of each crystal mix, which for a reactive metal can take up most or all of the contact, as that may be only 11 Å thick", "the search is short and can miss the lowest arrangement, and the barriers have no image lowering or band bending", "the k-mesh is shifted to leave out the zone's centre, so states at a band's very edge aren't sampled; a negative barrier means that the Fermi level lies in the band, and its size is rough", "VASP supplied the band edges' small steps from the k-mesh to the true extrema, and the spin–orbit shift", "in choosing the cells, any more or less N than a stoichiometric face has was priced at whichever end of the semiconductor's range of chemical potentials favours it least"], "electron_barrier_eV": 4.02, "hole_barrier_eV": 1.76, "hse06_band_gap_eV": 5.78, "interface_energy_J_per_m2": 4.31, "interface_energy_with_no_reservoir_J_per_m2": 4.99, "values_are": "means over the cells", "cells_without_a_result": 0, "barrier_standard_error_eV": 0.27, "barrier_standard_error_is": "from the 0.27 eV by which such a contact's cells usually scatter", "chemical_potentials_against_the_elements_eV": {"B": -1.32, "N": -1.32, "Pt": -0.29, "In": -0.87}, "cells": [{"contact_face": "(100)", "contact_strains_percent": [0.6, 0.6], "area_angstrom2": 32.6, "formula": "B46In8N45Pt19", "electron_barrier_eV": 4.02, "hole_barrier_eV": 1.76, "interface_energy_J_per_m2": 4.31, "k_mesh": [6, 6, 1], "largest_force_eV_per_angstrom": 0.347, "relaxation_settled": true, "thickest_mixed_layer_angstrom": 0.0, "contact_atoms": 27, "contact_atoms_over_3.6_angstrom_from_the_semiconductors": 20, "structure_from_the_learned_potential": {"lattice_angstrom": [[2.555, 5.11, 0.0], [-5.11, 2.555, 0.0], [2.932, 0.821, 31.35]], "species": ["Pt", "In", "In", "Pt", "Pt", "Pt", "In", "B", "B", "B", "N", "N", "N", "N", "N", "B", "B", "B", "B", "B", "N", "N", "N", "N", "N", "B", "B", "B", "B", "B", "N", "N", "N", "N", "N", "B", "B", "B", "B", "B", "N", "N", "N", "N", "N", "B", "B", "B", "B", "B", "N", "N", "N", "N", "N", "B", "B", "B", "B", "B", "N", "N", "N", "N", "N", "B", "B", "B", "B", "B", "N", "N", "N", "N", "N", "B", "B", "B", "B", "B", "N", "N", "N", "N", "N", "B", "B", "B", "B", "B", "N", "N", "N", "N", "N", "B", "B", "B", "In", "Pt", "Pt", "Pt", "Pt", "In", "Pt", "In", "Pt", "Pt", "Pt", "Pt", "In", "In", "Pt", "Pt", "Pt", "Pt", "Pt", "Pt"], "cartesian_positions_angstrom": [[-1.95, 4.732, -10.851], [0.598, 3.643, -10.84], [-3.321, 2.123, -10.622], [-0.62, 0.921, -10.578], [-1.436, 2.941, -8.796], [-3.76, 4.677, -8.767], [1.425, 5.142, -7.926], [-0.009, 2.553, -7.116], [-2.708, 5.064, -7.077], [-2.391, 2.594, -7.051], [-2.569, 6.288, -6.342], [-2.543, 1.375, -6.328], [0.026, 3.792, -6.311], [-0.037, 1.324, -6.286], [-2.561, 3.834, -6.263], [-1.276, 6.385, -5.483], [1.27, 3.814, -5.424], [-1.281, 1.296, -5.412], [-1.219, 3.854, -5.397], [-3.892, 3.812, -5.39], [-1.263, 5.118, -4.521], [-3.851, 2.546, -4.518], [1.275, 5.108, -4.524], [-3.833, 5.1, -4.49], [-1.276, 2.568, -4.487], [0.004, 5.117, -3.613], [-2.558, 2.557, -3.609], [-2.551, 5.109, -3.61], [-0.006, -0.008, -3.612], [0.0, 2.556, -3.596], [0.0, 6.387, -2.71], [-2.555, 3.832, -2.71], [-2.555, 6.387, -2.71], [0.0, 1.278, -2.71], [0.0, 3.832, -2.71], [1.278, 3.832, -1.807], [-1.278, 1.278, -1.807], [-1.278, 3.832, -1.807], [-1.278, 6.387, -1.807], [-3.832, 3.832, -1.807], [1.278, 5.11, -0.903], [-1.278, 2.555, -0.903], [-1.278, 5.11, -0.903], [-3.832, 2.555, -0.903], [-3.832, 5.11, -0.903], [-2.555, 5.11, 0.0], [0.0, 0.0, 0.0], [0.0, 2.555, 0.0], [0.0, 5.11, 0.0], [-2.555, 2.555, 0.0], [-2.555, 6.387, 0.903], [0.0, 1.278, 0.903], [0.0, 3.832, 0.903], [0.0, 6.387, 0.903], [-2.555, 3.832, 0.903], [-1.278, 3.832, 1.807], [-1.278, 6.387, 1.807], [-3.832, 3.832, 1.807], [1.278, 3.832, 1.807], [-1.278, 1.278, 1.807], [-1.278, 5.11, 2.71], [-3.832, 2.555, 2.71], [-3.832, 5.11, 2.71], [1.278, 5.11, 2.71], [-1.278, 2.555, 2.71], [-0.001, 2.549, 3.615], [0.0, 5.112, 3.612], [-2.555, 2.55, 3.614], [-2.552, 5.11, 3.611], [0.002, -0.002, 3.617], [-2.553, 6.385, 4.51], [-2.562, 3.833, 4.503], [-0.004, 3.83, 4.51], [-0.001, 1.275, 4.515], [-0.001, 6.382, 4.511], [-1.289, 3.827, 5.414], [-1.275, 6.386, 5.421], [1.284, 3.828, 5.418], [-1.28, 1.273, 5.42], [-3.832, 3.835, 5.423], [-1.291, 2.548, 6.305], [-1.285, 5.11, 6.308], [-3.828, 2.566, 6.318], [1.28, 5.091, 6.319], [1.279, 2.559, 6.337], [0.006, 5.042, 7.204], [-2.564, 2.581, 7.211], [-0.001, 2.563, 7.245], [-2.568, 5.102, 7.26], [-5.088, 2.565, 7.244], [-0.058, 3.811, 8.093], [0.012, 6.376, 8.101], [-0.073, 1.288, 8.093], [-2.506, 3.831, 8.118], [-2.443, 6.419, 8.145], [-1.23, 6.212, 8.879], [-1.255, 3.79, 8.923], [-1.274, 1.216, 8.92], [-3.859, 4.236, 9.944], [1.701, 4.536, 10.169], [-0.994, 5.177, 10.61], [-1.624, 2.396, 10.619], [-2.887, 4.273, 12.534], [-1.691, 6.981, 12.556], [0.908, 5.587, 12.631], [-0.187, 3.073, 12.732], [0.325, 1.125, 14.632], [-0.987, 4.99, 14.609], [-2.244, 2.405, 14.584], [1.637, 3.693, 14.649], [-1.581, 6.883, 16.65], [-0.327, 3.079, 16.583], [-2.868, 4.323, 16.612], [0.953, 5.62, 16.616], [0.33, 1.181, 18.58], [-0.976, 4.943, 18.636], [-2.214, 2.429, 18.618], [1.592, 3.647, 18.608]]}, "structure_relaxed_in_r2scan": {"lattice_angstrom": [[2.555, 5.11, 0.0], [-5.11, 2.555, 0.0], [3.082, 0.733, 31.143]], "species": ["Pt", "In", "In", "Pt", "Pt", "Pt", "In", "B", "B", "B", "N", "N", "N", "N", "N", "B", "B", "B", "B", "B", "N", "N", "N", "N", "N", "B", "B", "B", "B", "B", "N", "N", "N", "N", "N", "B", "B", "B", "B", "B", "N", "N", "N", "N", "N", "B", "B", "B", "B", "B", "N", "N", "N", "N", "N", "B", "B", "B", "B", "B", "N", "N", "N", "N", "N", "B", "B", "B", "B", "B", "N", "N", "N", "N", "N", "B", "B", "B", "B", "B", "N", "N", "N", "N", "N", "B", "B", "B", "B", "B", "N", "N", "N", "N", "N", "B", "B", "B", "In", "Pt", "Pt", "Pt", "Pt", "In", "Pt", "In", "Pt", "Pt", "Pt", "Pt", "In", "In", "Pt", "Pt", "Pt", "Pt", "Pt", "Pt"], "cartesian_positions_angstrom": [[-1.989, 4.813, -10.767], [0.532, 3.677, -10.813], [-3.356, 2.225, -10.675], [-0.727, 0.967, -10.487], [-1.466, 3.002, -8.787], [-3.816, 4.614, -8.764], [1.48, 5.147, -7.882], [-0.001, 2.567, -7.099], [-2.723, 5.046, -7.089], [-2.387, 2.582, -7.035], [-2.57, 6.283, -6.373], [-2.535, 1.364, -6.346], [0.03, 3.794, -6.316], [-0.033, 1.331, -6.288], [-2.551, 3.83, -6.263], [-1.272, 6.385, -5.496], [1.272, 3.818, -5.426], [-1.273, 1.303, -5.405], [-1.221, 3.864, -5.389], [-3.891, 3.808, -5.384], [-1.264, 5.133, -4.527], [-3.854, 2.537, -4.527], [1.28, 5.113, -4.534], [-3.828, 5.099, -4.5], [-1.28, 2.575, -4.489], [0.006, 5.113, -3.62], [-2.56, 2.557, -3.61], [-2.553, 5.11, -3.612], [-0.006, -0.005, -3.616], [0.001, 2.556, -3.601], [0.0, 6.387, -2.71], [-2.555, 3.832, -2.71], [-2.555, 6.387, -2.71], [0.0, 1.278, -2.71], [0.0, 3.832, -2.71], [1.278, 3.832, -1.807], [-1.278, 1.278, -1.807], [-1.278, 3.832, -1.807], [-1.278, 6.387, -1.807], [-3.832, 3.832, -1.807], [1.278, 5.11, -0.903], [-1.278, 2.555, -0.903], [-1.278, 5.11, -0.903], [-3.832, 2.555, -0.903], [-3.832, 5.11, -0.903], [-2.555, 5.11, 0.0], [0.0, 0.0, 0.0], [0.0, 2.555, 0.0], [0.0, 5.11, 0.0], [-2.555, 2.555, 0.0], [-2.555, 6.387, 0.903], [0.0, 1.278, 0.903], [0.0, 3.832, 0.903], [0.0, 6.387, 0.903], [-2.555, 3.832, 0.903], [-1.278, 3.832, 1.807], [-1.278, 6.387, 1.807], [-3.832, 3.832, 1.807], [1.278, 3.832, 1.807], [-1.278, 1.278, 1.807], [-1.278, 5.11, 2.71], [-3.832, 2.555, 2.71], [-3.832, 5.11, 2.71], [1.278, 5.11, 2.71], [-1.278, 2.555, 2.71], [-0.0, 2.55, 3.613], [-0.0, 5.113, 3.613], [-2.556, 2.552, 3.611], [-2.555, 5.112, 3.612], [0.001, -0.003, 3.615], [-2.548, 6.387, 4.52], [-2.556, 3.833, 4.509], [0.005, 3.83, 4.51], [0.002, 1.274, 4.519], [0.002, 6.387, 4.519], [-1.28, 3.832, 5.403], [-1.274, 6.39, 5.42], [1.285, 3.825, 5.42], [-1.275, 1.274, 5.418], [-3.829, 3.837, 5.419], [-1.284, 2.555, 6.297], [-1.287, 5.114, 6.309], [-3.824, 2.57, 6.323], [1.289, 5.09, 6.323], [1.28, 2.554, 6.336], [0.004, 5.056, 7.191], [-2.553, 2.581, 7.207], [0.002, 2.557, 7.241], [-2.57, 5.093, 7.248], [-5.085, 2.576, 7.246], [-0.054, 3.814, 8.088], [0.004, 6.368, 8.096], [-0.072, 1.295, 8.105], [-2.501, 3.837, 8.116], [-2.451, 6.428, 8.164], [-1.238, 6.21, 8.88], [-1.249, 3.796, 8.906], [-1.288, 1.203, 8.925], [-3.882, 4.179, 9.927], [1.654, 4.474, 10.068], [-0.956, 5.131, 10.611], [-1.69, 2.397, 10.622], [-2.841, 4.29, 12.505], [-1.629, 6.952, 12.566], [0.982, 5.563, 12.582], [-0.154, 3.063, 12.718], [0.385, 1.128, 14.582], [-0.921, 5.0, 14.576], [-2.181, 2.406, 14.537], [1.685, 3.707, 14.604], [-1.516, 6.886, 16.55], [-0.261, 3.079, 16.489], [-2.801, 4.326, 16.522], [1.018, 5.641, 16.532], [0.395, 1.159, 18.437], [-0.898, 4.95, 18.481], [-2.146, 2.441, 18.506], [1.661, 3.649, 18.456]]}}], "notes_on_the_results": {"notes": ["the search could add or remove atoms at the chemical potentials given, as if from a reservoir, and the interface energy includes what that gained; had the two crystals been their only source, with pure elements left over, the same cells would give 4.99 J/m², or less if those elements reacted in turn"]}, "run_times": ["structure search with the learned potential PET-MAD (118 atoms): 961 s on 16 vCPUs (AMD EPYC).", "r²SCAN relaxation in our DFT code (118 atoms): 116 s on 16 vCPUs (AMD EPYC).", "r²SCAN single point in our DFT code (118 atoms): 269 s on 16 vCPUs (AMD EPYC)."]}